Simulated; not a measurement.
{"material": "amorphous SiO₂/largely crystalline HfO₂ with an oxide layer of 75% In and 25% Lu", "family": "dipole layers between amorphous silica and largely crystalline hafnia", "design": {"dopant": "In", "codopant": "Lu", "share": 25}, "added_cations_1e14_per_cm2": {"In": 5.44, "Lu": 1.81}, "method": "Learned potentials made this structure. NEP89 quenched the two films, and PET-MAD relaxed them, and then, with every mass set to 25 u, melted the middle of the stack at 5000 K, held it at 3200 K for 4.5 ps, cooled it to 1400 K in 9 ps and then to 100 K, and relaxed it. r²SCAN at 500 eV (PAW, Γ point, dipole correction) then relaxed it for up to 12 steps, towards 0.12 eV/Å. Atoms tagged 0 stayed where the potentials put them, and those tagged 2 moved as one body. The undoped stacks' and crystalline oxides' values were calculated beforehand in the DFT code, with the same PAW files. A threshold shift is the vacuum step of a blank, which is the same stack with a layer of HfO₂, less this stack's.", "check_against_measurements": "This method missed its check: for six elements, differences between mean shifts were 0.32 V off, where 0.25 was allowed and predicting no change gives 0.44. That supports a large change's direction, and not its size. The other quantities are unchecked. No measured shift was compared for In. No measured shift was compared for Lu.", "limits": "There is no silicon channel, gate metal or fixed charge, and the layer was put at the interface by hand. The potentials have no explicit long-range electrostatics. PET-MAD's energies favour large dipoles more than r²SCAN's do, so it probably exaggerates differences between layers. The slab's free faces can set its gap. The melt's height is fixed by an assumed volume for each oxide, which the added thickness mostly repeats.", "note": "This is one small glass. Its step scatters from glass to glass by 0.6 to 1.2 V, depending on the layer, so only the mean of many is a prediction. A state's shares are as the DFT code divides it among the atoms, and another division would give other shares.", "zero_of_the_shifts": "The blank only adds HfO₂ to HfO₂, which should shift nothing, yet its vacuum step lies 0.26 ± 0.05 V from that of the stack with no layer, for an unknown cause. So the zero of these shifts is unsure by about that much, and those from the blank were mostly more negative than the measured ones. This layer's mean shift is negative from the blank and positive from the stack with no layer, so the calculation doesn't show which way it moves a threshold.", "threshold_shift_of_all_cells_V": {"mean": -0.205, "standard_error": 0.072, "cells": 127, "mean_from_the_stack_with_no_layer": 0.057}, "r2SCAN": {"vacuum_step_hafnia_less_silica_eV": -1.445, "slab_gap_eV": 2.921, "highest_filled_state_shares": {"Si": 0.01, "O": 0.94, "Hf": 0.03, "In": 0.01, "Lu": 0.01}, "lowest_empty_state_shares": {"Si": 0.04, "O": 0.56, "Hf": 0.03, "In": 0.36, "Lu": 0.01}, "threshold_shift_V": -0.408, "largest_force_left_eV_per_angstrom": 1.326, "dopants": {"In": {"effective_coordination_number": 4.47, "oxygen_bond_angstrom": 2.134, "share_of_its_oxygens_on_Si": 0.53, "share_of_its_oxygens_on_Hf": 0.37}, "Lu": {"effective_coordination_number": 5.65, "oxygen_bond_angstrom": 2.244, "share_of_its_oxygens_on_Si": 0.18, "share_of_its_oxygens_on_Hf": 0.73}}, "Si_O_Si_bridges": 41, "oxygens_on_one_Si": 14, "O_O_bonds": 0}, "structure_from_the_learned_potentials": {"cell_angstrom": [10.5, 10.5, 29.0], "elements": "Si Si Si O O O O O Si O O O O O O O O O Si O Si O O O Si O O O O O Si O Si O O Si Si O Si Si Si O O O Si O O O Si O O Si O Si Si O O O O O O O O Si O O O Si Si O Si Si Hf O O Hf Hf O Hf O O O O O O Hf O Hf O Hf Hf O O Hf Hf O O O O Hf O O Hf O O O O Hf Hf Hf O Hf O O O O O Hf O O O O O Hf O Hf Hf O Hf O O O Hf O Hf O O O O O Hf O O O O O O In O O O In In Lu In O O O In Lu O O O In", "tags": "10100011001001011011010010101011010110001111011001101101000110010101100012212221222112122222121212221112112111221111212111212122111122222121112111111111111111111111", "positions_angstrom": [[4.772, 8.454, 11.163], [5.356, 6.507, 5.894], [5.575, 1.563, 9.272], [4.18, 5.397, 5.733], [1.628, 4.806, 5.662], [1.114, 8.47, 7.828], [4.718, 2.352, 10.375], [7.605, 9.323, 18.393], [8.049, 5.33, 6.106], [6.78, 2.412, 8.559], [0.275, 3.194, 9.947], [6.089, 2.103, 6.042], [2.906, 4.525, 7.958], [6.079, 3.194, 16.255], [0.042, 10.028, 6.03], [8.444, 3.514, 11.69], [4.521, 5.826, 14.365], [6.75, 5.894, 5.301], [2.915, 5.561, 9.228], [8.124, 9.351, 11.81], [1.043, 8.726, 6.236], [5.529, 8.1, 9.777], [2.514, 9.02, 5.677], [9.442, 9.755, 8.362], [0.461, 1.624, 9.598], [4.476, 9.098, 7.58], [3.422, 9.262, 10.723], [7.927, 3.803, 6.615], [2.858, 6.198, 20.072], [8.487, 1.21, 6.811], [9.684, 4.063, 10.793], [1.613, 10.194, 12.436], [0.017, 8.71, 8.986], [0.327, 7.394, 12.115], [3.513, 2.834, 6.021], [2.81, 3.979, 17.528], [7.319, 4.421, 12.497], [0.571, 7.324, 5.576], [4.574, 1.642, 6.394], [4.758, 7.742, 8.414], [4.44, 3.637, 11.31], [9.798, 0.988, 10.523], [6.338, 0.376, 10.152], [5.574, 9.428, 12.186], [0.358, 5.767, 6.015], [3.494, 3.188, 12.578], [1.925, 1.008, 10.09], [5.62, 6.753, 7.477], [9.351, 6.058, 8.541], [1.606, 5.99, 10.124], [8.979, 4.986, 9.666], [4.083, 9.208, 6.0], [3.82, 4.798, 10.338], [1.133, 6.04, 11.679], [9.804, 0.37, 7.234], [9.661, 7.409, 9.36], [4.896, 7.964, 5.275], [0.142, 5.61, 7.636], [4.504, 1.344, 7.998], [7.05, 1.123, 12.686], [0.113, 4.819, 11.902], [0.369, 1.413, 7.938], [4.37, 0.25, 5.576], [3.823, 6.621, 13.186], [9.456, 5.36, 5.28], [0.804, 9.202, 10.283], [3.315, 7.041, 8.581], [2.052, 10.085, 10.88], [6.826, 10.397, 11.679], [8.207, 6.273, 7.427], [3.06, 4.377, 6.334], [7.349, 2.369, 7.023], [4.752, 5.484, 19.317], [9.828, 5.307, 23.669], [6.332, 8.114, 23.724], [8.139, 0.344, 19.594], [1.082, 9.265, 23.293], [9.83, 0.057, 23.67], [8.079, 4.014, 23.298], [5.206, 8.571, 16.122], [1.08, 7.795, 21.902], [1.078, 5.271, 21.711], [2.829, 5.307, 23.664], [0.322, 6.49, 17.742], [9.861, 1.493, 20.022], [2.83, 1.432, 22.194], [1.518, 1.152, 14.835], [8.082, 9.264, 23.297], [6.327, 2.864, 23.725], [6.329, 1.428, 22.199], [1.079, 4.015, 23.292], [8.078, 2.544, 21.911], [6.316, 6.534, 20.109], [2.831, 6.681, 22.194], [8.003, 5.418, 19.614], [4.588, 0.02, 21.712], [4.05, 8.675, 18.909], [2.831, 8.117, 23.72], [4.585, 5.272, 21.713], [4.58, 4.015, 23.295], [6.497, 4.12, 19.248], [9.434, 4.114, 16.594], [9.673, 8.103, 18.541], [8.081, 7.794, 21.908], [4.491, 1.157, 14.542], [1.42, 3.614, 18.365], [8.079, 5.268, 21.714], [7.235, 8.845, 16.441], [2.915, 2.364, 14.36], [0.899, 0.139, 19.496], [4.582, 7.796, 21.906], [9.828, 1.429, 22.197], [1.019, 9.093, 18.241], [9.696, 4.235, 19.456], [10.399, 6.673, 14.663], [5.225, 6.1, 17.466], [8.079, 0.019, 21.715], [9.427, 6.085, 16.273], [6.329, 5.305, 23.671], [4.115, 3.593, 18.478], [2.379, 5.955, 12.754], [9.699, 9.51, 19.95], [1.078, 0.02, 21.71], [5.986, 2.485, 18.084], [9.833, 8.117, 23.72], [4.476, 10.437, 19.527], [4.584, 9.265, 23.295], [1.078, 2.544, 21.903], [9.865, 2.827, 18.052], [9.969, 9.327, 13.993], [8.014, 1.868, 18.152], [8.236, 6.576, 17.996], [6.331, 6.679, 22.198], [4.58, 2.546, 21.905], [9.829, 6.68, 22.196], [6.33, 0.055, 23.673], [2.831, 0.058, 23.663], [7.14, 3.881, 14.05], [2.828, 2.867, 23.718], [7.608, 6.859, 15.41], [1.05, 5.472, 19.364], [2.764, 0.866, 19.963], [9.83, 2.867, 23.722], [0.377, 1.085, 17.691], [7.235, 0.039, 15.549], [4.631, 6.99, 11.84], [9.879, 6.661, 20.093], [4.073, 9.695, 14.839], [2.257, 8.93, 15.778], [3.349, 8.142, 13.626], [7.725, 5.98, 12.521], [6.617, 1.824, 14.584], [6.103, 5.27, 15.563], [0.508, 10.143, 16.097], [8.878, 7.462, 13.214], [9.368, 8.6, 16.573], [5.866, 4.217, 11.808], [6.271, 1.074, 20.043], [1.272, 8.173, 13.876], [3.534, 7.628, 17.219], [2.914, 3.448, 16.022], [2.712, 5.597, 17.703], [4.876, 0.876, 17.846], [9.952, 10.341, 12.156]]}, "structure_after_r2SCAN": {"cell_angstrom": [10.5, 10.5, 29.0], "elements": "Si Si Si O O O O O Si O O O O O O O O O Si O Si O O O Si O O O O O Si O Si O O Si Si O Si Si Si O O O Si O O O Si O O Si O Si Si O O O O O O O O Si O O O Si Si O Si Si Hf O O Hf Hf O Hf O O O O O O Hf O Hf O Hf Hf O O Hf Hf O O O O Hf O O Hf O O O O Hf Hf Hf O Hf O O O O O Hf O O O O O Hf O Hf Hf O Hf O O O Hf O Hf O O O O O Hf O O O O O O In O O O In In Lu In O O O In Lu O O O In", "tags": "10100011001001011011010010101011010110001111011001101101000110010101100012212221222112122222121212221112112111221111212111212122111122222121112111111111111111111111", "positions_angstrom": [[4.606, 8.585, 11.046], [5.356, 6.507, 5.894], [5.543, 1.596, 9.244], [4.18, 5.397, 5.733], [1.628, 4.806, 5.662], [1.114, 8.47, 7.828], [4.654, 2.394, 10.301], [7.317, 10.062, 18.01], [8.049, 5.33, 6.106], [6.78, 2.412, 8.559], [0.293, 3.283, 9.931], [6.089, 2.103, 6.042], [2.906, 4.525, 7.958], [5.691, 3.732, 15.982], [0.042, 10.028, 6.03], [8.423, 3.48, 11.617], [4.528, 5.538, 13.936], [6.75, 5.894, 5.301], [2.908, 5.585, 9.201], [7.926, 9.433, 11.78], [1.043, 8.726, 6.236], [5.51, 8.079, 9.808], [2.514, 9.02, 5.677], [9.442, 9.755, 8.362], [0.44, 1.725, 9.554], [4.476, 9.098, 7.58], [3.418, 9.443, 10.37], [7.927, 3.803, 6.615], [2.418, 7.026, 19.69], [8.487, 1.21, 6.811], [9.634, 4.1, 10.743], [1.993, 10.118, 12.432], [0.017, 8.71, 8.986], [0.286, 7.537, 11.958], [3.513, 2.834, 6.021], [2.428, 4.745, 17.217], [7.307, 4.482, 12.35], [0.571, 7.324, 5.576], [4.574, 1.642, 6.394], [4.758, 7.742, 8.414], [4.416, 3.73, 11.171], [9.667, 1.101, 10.352], [6.22, 0.357, 10.098], [5.3, 9.582, 12.174], [0.358, 5.767, 6.015], [3.285, 3.414, 12.275], [1.847, 1.141, 10.167], [5.62, 6.753, 7.477], [9.351, 6.058, 8.541], [1.599, 5.96, 10.113], [8.904, 4.959, 9.594], [4.083, 9.208, 6.0], [3.98, 4.962, 10.218], [1.02, 6.123, 11.63], [9.804, 0.37, 7.234], [9.681, 7.399, 9.374], [4.896, 7.964, 5.275], [0.142, 5.61, 7.636], [4.504, 1.344, 7.998], [6.92, 1.236, 12.583], [-0.046, 4.945, 11.85], [0.369, 1.413, 7.938], [4.37, 0.25, 5.576], [3.562, 6.606, 13.219], [9.456, 5.36, 5.28], [0.764, 9.34, 10.262], [3.315, 7.041, 8.581], [2.052, 10.163, 10.802], [6.641, 10.488, 11.647], [8.207, 6.273, 7.427], [3.06, 4.377, 6.334], [7.349, 2.369, 7.023], [4.334, 6.352, 18.886], [9.388, 6.173, 23.278], [5.891, 8.98, 23.333], [7.73, 1.116, 19.21], [0.642, 10.131, 22.902], [9.39, 0.923, 23.279], [7.639, 4.88, 22.907], [5.027, 9.294, 15.532], [0.64, 8.661, 21.512], [0.638, 6.137, 21.32], [2.389, 6.173, 23.273], [0.009, 7.271, 17.454], [9.436, 2.329, 19.639], [2.39, 2.297, 21.803], [1.217, 1.826, 14.332], [7.642, 10.13, 22.906], [5.887, 3.73, 23.334], [5.889, 2.294, 21.809], [0.639, 4.881, 22.901], [7.637, 3.409, 21.52], [5.897, 7.4, 19.713], [2.391, 7.547, 21.803], [7.563, 6.262, 19.232], [4.148, 0.886, 21.321], [3.788, 9.367, 18.395], [2.391, 8.983, 23.329], [4.145, 6.137, 21.322], [4.14, 4.881, 22.904], [6.078, 4.957, 18.898], [8.901, 4.886, 16.338], [9.336, 8.93, 18.191], [7.64, 8.66, 21.517], [4.23, 1.621, 14.248], [1.013, 4.469, 18.058], [7.639, 6.134, 21.323], [6.979, 9.431, 16.082], [2.721, 2.944, 14.135], [0.488, 0.998, 19.086], [4.142, 8.661, 21.515], [9.388, 2.295, 21.806], [0.624, 9.955, 17.838], [9.246, 5.05, 19.138], [10.131, 7.167, 14.377], [5.0, 6.813, 17.015], [7.639, 0.885, 21.324], [9.128, 6.818, 16.022], [5.889, 6.171, 23.28], [3.706, 4.39, 18.216], [2.158, 5.918, 12.78], [9.331, 10.35, 19.594], [0.638, 0.886, 21.319], [5.518, 3.236, 17.853], [9.393, 8.982, 23.33], [4.052, 11.135, 19.134], [4.144, 10.131, 22.904], [0.638, 3.41, 21.512], [9.416, 3.605, 17.76], [9.943, 9.905, 13.805], [7.58, 2.657, 17.847], [7.838, 7.421, 17.6], [5.891, 7.544, 21.807], [4.14, 3.411, 21.514], [9.389, 7.546, 21.805], [5.89, 0.921, 23.282], [2.391, 0.923, 23.272], [7.214, 4.104, 13.93], [2.388, 3.733, 23.327], [7.37, 7.388, 14.924], [0.619, 6.256, 19.083], [2.357, 1.613, 19.566], [9.39, 3.732, 23.331], [-0.026, 1.93, 17.288], [7.203, 0.653, 15.344], [4.133, 7.284, 11.837], [9.434, 7.502, 19.722], [3.774, 10.126, 14.09], [2.026, 9.742, 15.354], [3.141, 7.874, 14.219], [7.657, 6.035, 12.14], [6.332, 2.241, 14.405], [6.004, 5.729, 15.353], [0.254, 10.874, 15.715], [8.656, 7.607, 12.862], [9.091, 9.196, 16.17], [5.858, 4.14, 11.738], [5.835, 1.83, 19.651], [1.102, 8.53, 13.715], [3.343, 8.354, 16.608], [2.5, 4.043, 15.798], [2.483, 6.372, 17.269], [4.39, 1.647, 17.523], [9.631, 10.852, 12.136]]}, "run_times": ["melt and quench of 2 cells with the learned potential PET-MAD, 64 runs (164 atoms): 2,206 to 5,253 s each on 4 vCPUs (AMD EPYC, Intel Xeon).", "r²SCAN relaxation, 128 runs (164 atoms): 121 to 874 s each on 16 vCPUs (AMD EPYC, Intel Xeon).", "HSE06 single point, 4 runs (164 atoms): 380 to 559 s each on 16 vCPUs (AMD EPYC)."]}